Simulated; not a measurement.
{"formula": "Na2MoF6", "space_group": "P4_2/mnm", "property": "relaxed structure and formation energy", "method": {"name": "r²SCAN+U (U = 2.7 eV on Mo)", "program": "dft", "known_error": "On oxides and halides with a U in our tests, it missed measured formation enthalpies by 0.03 eV per atom and volumes by 1% on average. Its competing phases and elements may have used any of our builds. Put on one zero, their energies agreed within 0.13 meV per atom in nine of ten, but about one magnetic run in fifty ended in another state."}, "notes": ["A learned potential took the relaxation's first steps, and DFT finished it. No distortion of lower symmetry was looked for, except any that an order of spins or orbitals brings, so the crystal may be unstable against one.", "The hull is built from a list of measured and predicted phases of these elements, in the same method. Most of those were relaxed by a learned potential and then loosely by DFT, which in a few left the potential's cell as it was.", "The energies of the metals with a U, and of O₂, F₂ and Cl₂, each have a shift that is fitted to measured formation enthalpies.", "In our tests on fluorides of Cr and Co, the method favoured the metal's higher valence by about 0.2 eV per metal atom, which bears on the energy above the hull.", "A label such as F1 counts that element's sites, in the structure's order.", "The formation energy is relative to bcc Na, Mo's fitted energy and F₂'s fitted energy.", "Our list of phases has no other structure of this formula, so none was compared.", "The gap in r²SCAN+U may be too narrow, but a U on Mo or W can also open a gap in a crystal that is really a metal.", "r²SCAN+U can choose the wrong magnetic order, or give one to a crystal that really has none."], "caution": "Some of these results are doubtful; see the notes after them.", "structure": {"cell": {"a": 4.989, "c": 10.182}, "sites": [["Na", "4e", 0, 0, 0.3352], ["Mo", "2a", 0, 0, 0], ["F", "4f", 0.2764, 0.2764, 0], ["F", "8j", 0.3167, 0.3167, 0.3529]], "relaxed_in": "r²SCAN+U (U = 2.7 eV on Mo)", "before_relaxation": {"source": "a calculated one from the Alexandria database", "space_group": "P4_2/mnm", "cell": {"a": 5.148, "c": 10.24}, "sites": [["Na", "4e", 0, 0, 0.3342], ["Mo", "2a", 0, 0, 0], ["F", "4f", 0.2729, 0.2729, 0], ["F", "8j", 0.3118, 0.3118, 0.3556]]}}, "values": {"formation_energy_eV_per_atom": -2.934, "energy_above_hull_meV_per_atom": 0, "band_gap_eV": 1.9, "gap_is_direct": false, "least_direct_gap_eV": 1.95, "density_g_per_cm3": 3.35, "volume_Å3_per_atom": 14.08, "magnetic_order": "ferromagnetic", "kind_of_order_is_decided_in_this_method": false, "net_moment_μB_per_formula_unit": 2.0, "dimensions_of_bonding": 3, "is_polar": false, "nearest_neighbours_Å": {"Mo–F": 1.95, "Na–F": 2.24}, "neighbours": {"Na": "6 F (2 at 2.24, 2 at 2.30 and 2 at 2.31 Å) [NaF₆ octahedron, angles 68 to 103°]", "Mo": "6 F (2 at 1.95 and 4 at 1.98 Å) [MoF₆ octahedron, angles 82 to 98°]", "F1": "1 Mo at 1.95 Å and 2 Na at 2.30 Å", "F2": "1 Mo at 1.98 Å and 2 Na at 2.24 and 2.31 Å"}, "shortest_distances_of_other_pairs_Å": {"Na–Na": 3.36, "Na–Mo": 3.41}, "lowest_mixture_of_other_formulas": [{"formula": "Na5Mo2F13", "space_group": "C2/m", "share_of_atoms": 0.833, "formation_energy_eV_per_atom": -2.95, "structure_is_from": "OQMD"}, {"formula": "NaMoF6", "space_group": "Fm-3m", "share_of_atoms": 0.111, "formation_energy_eV_per_atom": -2.802, "structure_is_from": "the Materials Project"}, {"formula": "MoF3", "space_group": "R-3c", "share_of_atoms": 0.056, "formation_energy_eV_per_atom": -2.795, "structure_is_from": "the Materials Project"}], "energy_above_that_mixture_meV_per_atom": -9}, "notes_on_the_results": {"notes": ["The lowest orders that were compared lie within 1 meV per magnetic atom of each other, so in this method the crystal would order only below about 10 K, if at all, unless other pairs of spins couple more strongly.", "Through its 6 F, Na shares edges with 1 Na and 1 Mo, and corners with 4 Na (Na–F–Na 119°) and 4 Mo. Through its 6 F, Mo shares edges with 2 Na, and corners with 8 Na.", "The relaxed crystal is itself among the listed phases, one built by analogy with a form of Li₂MoF₆.", "The magnetic order is undecided, since the lowest states are too close to rank with confidence.", "Occupations of the d shells' natural orbitals, out of 1 for each spin, with U = 2.7 eV on Mo: Mo, majority 0.98, 0.97, 0.30, 0.28, 0.22 and minority 0.27, 0.26, 0.18, 0.14, 0.13.", "The electrons with a U may settle in several states, and this is the lowest that a search found in this cell.", "The band gap is indirect, from Γ to M. Both edges of the gap belong to the majority spin. The least direct gap within one spin lies at M."]}, "run_times": {"relaxation_and_ground_state": ["The learned potential PET-MAD, first guess at the structure, which DFT may not use (18 atoms): 11 s on 4 vCPUs (Intel Xeon).", "r²SCAN+U single point, 9 runs (18 atoms): from 5 s (75 k-points, light settings) to 17 s (144 k-points, spin-polarised) on 4 vCPUs (AMD EPYC), summing to 76 s.", "r²SCAN+U single point, 5 runs (spin-polarised): from 8 s (36 atoms, 32 k-points, light settings) to 13 s (36 atoms, 72 k-points) on 16 vCPUs (AMD EPYC), summing to 47 s.", "r²SCAN+U search for the lowest filling of the orbitals, 2 runs (18 atoms, 8 k-points, spin-polarised, light settings): 5 s to 2.3 min each on 4 vCPUs (AMD EPYC).", "r²SCAN+U relaxation (18 atoms, 75 k-points, spin-polarised, 6 steps): 12 s on 16 vCPUs (Intel Xeon).", "r²SCAN+U single point with band energies, 2 runs (18 atoms, 144 k-points, spin-polarised): 10 s (bands at 46 k-points) and 49 s (bands at 16 k-points) on 16 vCPUs.", "Together these used 47 vCPU-minutes."]}}